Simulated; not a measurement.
{"formula": "Ce7TcBr12", "space_group": "R-3", "property": "Bader charges", "method": {"name": "r²SCAN+U (U = 1 eV on Ce), with Bader's analysis of the density", "program": "our DFT code", "known_error": "In our tests on over 100 crystals, our DFT code's and VASP's mean charges of an element differed by 0.01 e in the median, and by about 0.3 e at most, in perchlorates, where our DFT code's match a calculation with all the electrons."}, "notes": ["Sites are numbered by element in the order of the structure's list, and are given only where an element's atoms differ by 0.05 e or more.", "A Bader charge is not an oxidation state: in a salt it's usually smaller, and in an alloy it also counts how the atoms share the space.", "Our own script averages the atoms' charges, and gives any maximum of the density on a bond between two like atoms of a non-metal or metalloid to those atoms.", "Electrons between the atoms, as in an electride, count as an atom's unless the density has a maximum there.", "The remaining notes are on the crystal's structure and ground state.", "r²SCAN+U can choose the wrong magnetic order, or give one to a crystal that really has none."], "caution": "The crystal's structure or ground state is in some doubt; see the notes after the results.", "values": {"mean_charges_e": {"Ce": 1.58, "Tc": -2.15, "Br": -0.74}, "charges_of_unlike_sites_e": {"Ce1": 1.78, "Ce2": 1.54}, "mean_basin_volumes_Å3": {"Ce": 23.7, "Tc": 33.9, "Br": 42.5}}, "structure": {"cell": {"a": 15.339, "c": 10.851}, "sites": [["Ce", "3a", 0, 0, 0], ["Ce", "18f", 0.0405, 0.1655, 0.3531], ["Tc", "3b", 0, 0, 0.5], ["Br", "18f", 0.021, 0.5826, 0.1592], ["Br", "18f", 0.0443, 0.1745, 0.8318]], "relaxed_in": "r²SCAN+U (U = 1 eV on Ce)", "starting_structure": "a calculated one from the Alexandria database"}, "ground_state": {"method": "r²SCAN+U", "program": "our DFT code", "energy_above_hull_meV_per_atom": 0, "magnetic_order": "antiferromagnetic"}, "notes_on_the_results": {"notes": ["The basins leave out 4% of the cell, where the density is under 0.001 electrons per bohr³.", "The remaining notes are on the crystal's structure and ground state.", "The lowest calculated mixture of competing phases rests on the fitted energy of Ce, with which that metal's compounds are usually off by 0.1 eV for each of its atoms, and seldom by over 0.3. Alloys and other metal-rich compounds of Ce are left out in r²SCAN+U, and one of them might lower the mixture.", "The ground state's Fermi level lies less than 0.1 eV above a gap of about 0.7 eV, with 2 electrons between them for every 40 atoms.", "The crystal comes out as a metal with its U, which suits insulators: a U favours moments, and an order of charges or orbitals that would open a gap can be missed."]}, "run_times": {"this_property": ["Our DFT code, r²SCAN+U single point with Bader charges, with its SCF unconverged (40 atoms, 80 k-points, spin-polarised): 15 min on 32 vCPUs (AMD EPYC).", "Our DFT code, r²SCAN+U single point with Bader charges (40 atoms, 80 k-points, spin-polarised): 57 min on 32 vCPUs (Intel Xeon).", "Together these used 39 vCPU-hours."]}}